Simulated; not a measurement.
{"fragment": "Al(N(CH3)3)", "formula": "AlC3H9N", "face": "Co(0001)", "about": "Part of a network of reactions for the thermal atomic layer deposition of Co on itself. The slab was cut from the crystal at rev-vdW-DF2's lattice (a = 2.478, c = 4.003 Å), and is 6.0 Å thick, with its lowest 50% of atoms held. It's a magnet in rev-vdW-DF2, with up to 1.7 μB on an atom, and the learned potentials that proposed its structures take no spin. In rev-vdW-DF2's tests of this slab with Cl, CO and an adatom, a finer k-mesh than the energies' moved an energy of adsorption by up to 0.02 eV (1.2%), a wider cell (where the site was the same) by 0.01 eV (0.7%), and more held layers by 0.02 eV (0.9%), where the percentages are of those energies' mean size. r²SCAN+rVV10 makes the clean slab a stronger magnet than rev-vdW-DF2 does (1.80 μB an atom against 1.67), and can stand apart on it: counted from CH₄ and H₂, it puts a C atom 0.67 eV higher, against at most 0.13 on the pure metals without spin.", "method": "Plane-wave PAW DFT. rev-vdW-DF2 made the structures and vibrations, from starts that learned potentials proposed, and r²SCAN+rVV10, optB88-vdW and RPBE are single points on those structures. optB88-vdW is close kin to rev-vdW-DF2, so their agreement shows little, and RPBE has no dispersion, so it binds large fragments too weakly. A star marks what is adsorbed. Each fragment is alone in its cell on a clean face, where a film that grows is crowded and rough. Energies are electronic, with no zero-point energy unless they say so. The slab is Co64, with its lowest 32 atoms held, in a cell of 0.85 nm² by 25 Å, with a dipole correction. Its k-mesh is 2×2 shifted for structures and 3×3 shifted for energies, which are extrapolated from a Gaussian smearing of 0.2 eV. Each energy had a search for lower electronic states. rev-vdW-DF2's also tested for a magnet, and the other methods have spin only where it found one. Free molecules and solids were relaxed in rev-vdW-DF2 too, in cells and meshes of their own, and each method has one cutoff for them and the slab. Atoms count as bonded within 1.22 times the sum of their covalent radii plus 0.1 Å, and hollows of different stacking aren't told apart. Wavenumbers are with the slab held still, so by the reduced mass the stretch of a bond to one of its atoms is too low, by up to about half where that atom is much the lighter.", "search": "The learned potential PET-MAD relaxed 112 starts, which were made by docking it at random sites. It then tried 96 changes to the lowest. Another learned potential relaxed 144 more starts. DFT relaxed 5 of the proposed structures.", "known_errors": ["Against 9 binding energies of H, O and small molecules on Ru, Rh and Ir, derived from measurements, the mean absolute error was 0.33 eV (29% of the mean size) in rev-vdW-DF2, 0.49 (43%) in r²SCAN+rVV10, 0.33 (29%) in optB88-vdW and 0.29 (25%) in RPBE. In rev-vdW-DF2, all of them were too strong. RPBE's error is mostly that of NH₃ and two alkanes, which it binds too weakly or not at all. In rev-vdW-DF2, 7 differences between them of over 0.2 eV (0.61 on average) were 25% off, and 100% had the right sign. So rev-vdW-DF2 missed our pass mark (0.2 eV and 25%, with differences under 50% off and 85% right in sign). Trends between faces are barely tested. No measured case had a halogen, a precursor or a large ligand, or was on Mo or a compound.", "In all 26 whole reactions that were checked against tabulated enthalpies (of metal halides, carbonyls and RuO₄), all four methods put the way from the gaseous precursor to the film too far uphill, by a mean 1.6 to 1.9 eV a molecule (47% to 57% of the mean size). Their spread doesn't show this error, and how it's shared among the steps is unknown.", "A random 75 early fragments were searched again, about three times as hard and from another seed. In rev-vdW-DF2 that found a state over 0.1 eV lower (3% of a mean formation energy) in 6 of them, by at most 0.8 eV. The larger ones among them had had about 50 to 65 starts on PET-MAD, where later ones have 112."], "first_starts_that_became_something_else_on_PET-MAD": {"Al(CH3N(C)CH3)* + 3 H*": 1}, "formation_energy_eV": {"reaction": "Al(solid) + 3 CH4(g) + NH3(g) → Al(N(CH3)3)* + 3 H2(g)", "rev-vdW-DF2": 0.89, "r²SCAN+rVV10": 1.35, "optB88-vdW": 0.77, "RPBE": 2.36, "range": "1.59 eV, 118% of their mean size (0.58 eV without RPBE)", "signs": "agree"}, "in_rev-vdW-DF2": {"bonded": "Al to 3 Co", "bonds_to_the_slab_Å": {"Al1–Co(s)": [2.31, 2.31, 2.31]}, "own_bonds_Å": {"Al1–N6": 2.03, "C2–N6": 1.49, "N6–C7": 1.49, "N6–C11": 1.49}, "bader_charge_e": 1.45, "bader_charges_e": {"Al1": 1.5, "C2": 0.28, "N6": -1.17, "C7": 0.27, "C11": 0.27}, "work_function_eV": {"clean": 5.21, "with_it": 2.58}, "d_band_centre_of_the_bonded_atoms_when_clean_eV": -1.39, "moment_of_the_cell_μB": {"clean": 106.89, "with_it": 105.53}, "largest_move_of_a_slab_atom_Å": 0.09, "wavenumbers_cm-1": "31 46 48 121 121 138 221 222 231 276 276 399 406 407 527 789 980 982 1037 1080 1081 1219 1229 1229 1393 1394 1423 1430 1431 1433 1451 1453 1461 2923 2924 2929 3009 3009 3010 3034 3035 3036", "poses_and_their_eV_above_it_on_the_structures_mesh": [["Al to 3 Co", 0.0], ["Al to 3 Co", 0.02]], "structure_Å": "Al1 0.00 0.00 1.73; C2 -1.10 0.65 4.30; H3 -1.06 0.66 5.40; H4 -1.16 1.67 3.92; H5 -1.99 0.09 3.96; N6 0.12 -0.01 3.75; C7 0.21 -1.42 4.21; H8 -0.68 -1.96 3.88; H9 1.10 -1.89 3.76; H10 0.28 -1.45 5.31; C11 1.34 0.75 4.15; H12 2.22 0.27 3.70; H13 1.43 0.76 5.25; H14 1.27 1.78 3.76; Co(s) -1.31 -0.75 -0.02; Co(s) 1.29 -0.75 -0.03; Co(s) -0.01 1.51 -0.02"}, "run_times": ["a search for a fragment's poses with the learned potential PET-MAD (78 atoms): 733 s on 16 vCPUs (Intel Xeon).", "relaxations with a learned potential, and not DFT (78 atoms): 29 s on one shared H100.", "rev-vdW-DF2 relaxation of a slab, 6 runs (64 to 78 atoms): 82 to 1,271 s each on 16 vCPUs (AMD EPYC, Intel Xeon).", "rev-vdW-DF2 single point on a slab, with a search for lower electronic states, 3 runs (64 to 78 atoms): 125 to 431 s each on 16 vCPUs (AMD EPYC, Intel Xeon).", "r²SCAN+rVV10 single point on a slab, with a search for lower electronic states, 2 runs (64 to 78 atoms): 301 to 713 s each on 16 vCPUs (AMD EPYC, Intel Xeon).", "optB88-vdW single point on a slab, with a search for lower electronic states, 2 runs (64 to 78 atoms): 136 to 422 s each on 16 vCPUs (AMD EPYC, Intel Xeon).", "RPBE single point on a slab, with a search for lower electronic states, 2 runs (64 to 78 atoms): 103 to 235 s each on 16 vCPUs (AMD EPYC).", "rev-vdW-DF2 force constants of an adsorbate by finite differences in the DFT code, 3 runs (78 atoms): 523 to 691 s each on 16 vCPUs (AMD EPYC)."]}